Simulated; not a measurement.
{"formula": "HfTiMoAu", "space_group": "P4mm", "property": "relaxed structure and formation energy", "method": {"name": "r²SCAN", "program": "our DFT code", "known_error": "On alloys and other crystals with few anions or none in our tests, it missed measured formation enthalpies by 0.05 eV per atom and volumes by 1.5% on average. Its competing phases and elements may have used any of our builds. Put on one zero, their energies agreed within 0.13 meV per atom in nine of ten, but about one magnetic run in fifty ended in another state."}, "notes": ["A learned potential took the relaxation's first steps, and DFT finished it. No distortion of lower symmetry was looked for, except any that an order of spins or orbitals brings, so the crystal may be unstable against one.", "The values with spin–orbit coupling rest on a further run, with no atom moved. All the others leave it out. In our tests on six compounds, our DFT code and VASP differed by 0.01 eV per atom on average in the coupling's effect on the formation energy.", "The hull is built from a list of measured and predicted phases of these elements, in the same method. Most of those were relaxed by a learned potential and then loosely by DFT, which in a few left the potential's cell as it was.", "In our tests the cohesive energies of 22 transition metals missed by 0.4 eV per atom on average, and a compound carries its elements' errors in proportion.", "The states at the Fermi level are averaged over about 0.1 eV.", "Our list of phases has no other structure of this formula, so none was compared."], "values": {"formation_energy_eV_per_atom": -0.366, "energy_above_hull_meV_per_atom": 12, "cohesive_energy_eV_per_atom": 5.39, "band_gap_eV": 0.0, "states_at_fermi_level_per_eV_per_atom": 0.75, "unenhanced_sommerfeld_coefficient_mJ_per_K2_per_mol_of_atoms": 1.76, "density_g_per_cm3": 12.31, "volume_Å3_per_atom": 17.5, "magnetic_order": "none", "formation_energy_with_spin_orbit_eV_per_atom": -0.386, "band_gap_with_spin_orbit_eV": 0.0, "states_at_fermi_level_with_spin_orbit_per_eV_per_atom": 0.77, "dimensions_of_bonding": 3, "is_polar": true, "nearest_neighbours_Å": {"Ti–Mo": 2.72, "Hf–Mo": 2.83, "Ti–Au": 2.87}, "neighbours": {"Hf": "4 Mo at 2.83 Å, 4 Au at 2.92 Å, 2 Ti at 2.99 and 3.41 Å and 4 Hf at 3.31 Å", "Ti": "4 Mo at 2.72 Å, 4 Au at 2.87 Å, 2 Hf at 2.99 and 3.41 Å and 4 Ti at 3.31 Å", "Mo": "4 Ti at 2.72 Å, 4 Hf at 2.83 Å, 2 Au at 3.06 and 3.34 Å and 4 Mo at 3.31 Å", "Au": "4 Ti at 2.87 Å, 4 Hf at 2.92 Å, 2 Mo at 3.06 and 3.34 Å and 4 Au at 3.31 Å"}, "lowest_mixture_of_other_formulas": [{"formula": "Hf2MoAu", "space_group": "P4/mmm", "share_of_atoms": 0.5, "formation_energy_eV_per_atom": -0.385, "structure_is_from": "OQMD"}, {"formula": "Ti2MoAu", "space_group": "P4/mmm", "share_of_atoms": 0.5, "formation_energy_eV_per_atom": -0.371, "structure_is_from": "OQMD"}], "energy_above_that_mixture_meV_per_atom": 12}, "structure": {"cell": {"a": 3.308, "c": 6.399}, "sites": [["Hf", "1a", 0, 0, 0], ["Ti", "1a", 0, 0, 0.4668], ["Mo", "1b", 0.5, 0.5, 0.2494], ["Au", "1b", 0.5, 0.5, 0.7271]], "relaxed_in": "r²SCAN", "before_relaxation": {"source": "a calculated one from the Alexandria database", "space_group": "P4mm", "cell": {"a": 3.327, "c": 6.408}, "sites": [["Hf", "1a", 0, 0, 0], ["Ti", "1a", 0, 0, 0.467], ["Mo", "1b", 0.5, 0.5, 0.2494], ["Au", "1b", 0.5, 0.5, 0.7271]]}}, "notes_on_the_results": {"notes": ["The formation energy is relative to hcp Hf, ω-Ti (lower in r²SCAN than its usual form), bcc Mo and fcc Au.", "No lower state came from starting with parallel or opposed spins."]}, "run_times": {"relaxation_and_ground_state": ["The learned potential PET-MAD, first guess at the structure, which DFT may not use (4 atoms): 20 s on 4 vCPUs (AMD EPYC).", "Our DFT code, r²SCAN single point, 16 runs: from 7 s (4 atoms, 486 k-points, light settings) to 29 s (8 atoms, 256 k-points, spin-polarised, light settings) on 4 vCPUs (AMD EPYC), summing to 4.4 min.", "Our DFT code, r²SCAN relaxation (4 atoms, 512 k-points, 5 steps): 16 s on 4 vCPUs (AMD EPYC).", "Our DFT code, r²SCAN relaxation (4 atoms, 3,072 k-points, 5 steps): 19 s on 16 vCPUs (AMD EPYC).", "Our DFT code, r²SCAN single point with band energies (4 atoms, 600 k-points, bands at 269 k-points): 14 s on 4 vCPUs (AMD EPYC).", "Our DFT code, r²SCAN single point with density of states (4 atoms, 2,000 k-points): 22 s on 4 vCPUs (AMD EPYC).", "Our DFT code, r²SCAN+SOC single point with density of states (4 atoms, 2,000 k-points): 22 s on 16 vCPUs (AMD EPYC).", "Together these used 33 vCPU-minutes."]}}